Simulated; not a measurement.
{"formula": "Mg2RuH4", "space_group": "Cmcm", "property": "electronic permittivity and Born charges", "method": {"name": "HSE06 perturbation theory, with the ions held, on the structure from r²SCAN", "program": "dft", "known_error": "In our tests of HSE06 on 19 crystals without moments, the electronic permittivity was typically 2% from the measured one, and at worst 35% too low."}, "notes": ["The indices and the reflectance, at normal incidence, hold well below the gap and above the vibrations, and the polarisability is by Clausius and Mossotti's relation. A single permittivity is a mean over directions, and the single index and the reflectance follow from the mean electronic permittivity. The principal indices are listed lowest first, and the birefringence is their spread.", "Tensors have x along a and y in the plane of a and b, and a Born tensor is that of the atom at its site's listed position, with a row for each direction of the field. An element's sites are numbered in the structure's order.", "The structure's stability wasn't tested in HSE06.", "The remaining notes are on the crystal's structure and ground state.", "The gap in r²SCAN is typically 20 to 30% too narrow, by our tests."], "caution": "Some of these results are doubtful; see the notes after them.", "structure": {"cell": {"a": 6.973, "b": 8.359, "c": 4.79}, "sites": [["Mg", "8g", 0.2095, 0.1413, 0.25], ["Ru", "4c", 0, 0.8677, 0.25], ["H", "8f", 0, 0.2785, 0.5155], ["H", "8g", 0.2405, 0.8875, 0.25]], "relaxed_in": "r²SCAN", "starting_structure": "a measured one, of the deuterated compound, from the Crystallography Open Database"}, "values": {"electronic_permittivity": 5.72, "refractive_index": 2.39, "principal_refractive_indices": [2.21, 2.379, 2.572], "birefringence": 0.362, "reflectance_below_the_gap": 0.168, "electronic_polarisability_Å3_per_formula_unit": 10.2, "electronic_permittivity_tensor": [[4.88, 0, 0], [0, 5.66, 0], [0, 0, 6.62]], "born_charges_e": [{"site": "Mg", "mean": 1.95, "tensor": [[1.9, 0.74, 0], [1.0, 1.81, 0], [0, 0, 2.14]]}, {"site": "Ru", "mean": -3.08, "tensor": [[-2.29, 0, 0], [0, -2.98, 0], [0, 0, -3.98]]}, {"site": "H1", "mean": -0.28, "tensor": [[-0.05, 0, 0], [0, -0.41, 0.49], [0, 0.57, -0.39]]}, {"site": "H2", "mean": -0.13, "tensor": [[-0.71, -0.03, 0], [0.05, 0.09, 0], [0, 0, 0.24]]}]}, "ground_state": {"method": "r²SCAN", "program": "dft", "energy_above_hull_meV_per_atom": 0, "magnetic_order": "none"}, "notes_on_the_results": {"notes": ["Where the gap without exact exchange is narrow or closed, as it is here, HSE06's electronic permittivity can be far off."]}, "run_times": {"this_property": ["HSE06 single point (14 atoms, 36 k-points): 10 s on 16 vCPUs (AMD EPYC).", "HSE06 DFPT permittivity and Born charges with their ground state (14 atoms, 36 k-points, further k-points of its own for the field's response): 48 s on 16 vCPUs (AMD EPYC).", "Together these used 15 vCPU-minutes."]}}